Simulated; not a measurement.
{"material": "amorphous SiO₂/largely crystalline HfO₂ with an oxide layer of 50% Lu and 50% Ti", "family": "dipole layers between amorphous silica and largely crystalline hafnia", "design": {"dopant": "Lu", "codopant": "Ti", "share": 50}, "added_cations_1e14_per_cm2": {"Lu": 3.63, "Ti": 3.63}, "method": "Learned potentials made this structure. NEP89 quenched the two films, and PET-MAD relaxed them, and then, with every mass set to 25 u, melted the middle of the stack at 5000 K, held it at 3200 K for 4.5 ps, cooled it to 1400 K in 9 ps and then to 100 K, and relaxed it. r²SCAN at 500 eV (PAW, Γ point, dipole correction) then relaxed it for up to 12 steps, towards 0.12 eV/Å. Atoms tagged 0 stayed where the potentials put them, and those tagged 2 moved as one body. The undoped stacks' and crystalline oxides' values were calculated beforehand in the DFT code, with the same PAW files. A threshold shift is the vacuum step of a blank, which is the same stack with a layer of HfO₂, less this stack's.", "check_against_measurements": "This method missed its check: for six elements, differences between mean shifts were 0.32 V off, where 0.25 was allowed and predicting no change gives 0.44. That supports a large change's direction, and not its size. The other quantities are unchecked. No measured shift was compared for Lu. Measured with Ti alone, in other stacks: about +0.25 V for 1 nm of its oxide (Maeng et al., Applied Physics Letters 96, 082905, 2010).", "limits": "There is no silicon channel, gate metal or fixed charge, and the layer was put at the interface by hand. The potentials have no explicit long-range electrostatics. PET-MAD's energies favour large dipoles more than r²SCAN's do, so it probably exaggerates differences between layers. The slab's free faces can set its gap. The melt's height is fixed by an assumed volume for each oxide, which the added thickness mostly repeats.", "note": "This is one small glass. Its step scatters from glass to glass by 0.6 to 1.2 V, depending on the layer, so only the mean of many is a prediction. A state's shares are as the DFT code divides it among the atoms, and another division would give other shares.", "zero_of_the_shifts": "The blank only adds HfO₂ to HfO₂, which should shift nothing, yet its vacuum step lies 0.26 ± 0.05 V from that of the stack with no layer, for an unknown cause. So the zero of these shifts is unsure by about that much, and those from the blank were mostly more negative than the measured ones. This layer's mean shift is negative from the blank and positive from the stack with no layer, so the calculation doesn't show which way it moves a threshold.", "threshold_shift_of_all_cells_V": {"mean": -0.128, "standard_error": 0.069, "cells": 127, "mean_from_the_stack_with_no_layer": 0.135}, "r2SCAN": {"vacuum_step_hafnia_less_silica_eV": -1.38, "slab_gap_eV": 3.455, "highest_filled_state_shares": {"O": 0.93, "Si": 0.02, "Hf": 0.03, "Ti": 0.0, "Lu": 0.02}, "lowest_empty_state_shares": {"O": 0.21, "Si": 0.0, "Hf": 0.03, "Ti": 0.74, "Lu": 0.02}, "threshold_shift_V": -0.475, "largest_force_left_eV_per_angstrom": 0.085, "dopants": {"Lu": {"effective_coordination_number": 5.03, "oxygen_bond_angstrom": 2.218, "share_of_its_oxygens_on_Si": 0.47, "share_of_its_oxygens_on_Hf": 0.47}, "Ti": {"effective_coordination_number": 4.28, "oxygen_bond_angstrom": 1.856, "share_of_its_oxygens_on_Si": 0.41, "share_of_its_oxygens_on_Hf": 0.47}}, "Si_O_Si_bridges": 41, "oxygens_on_one_Si": 14, "O_O_bonds": 0}, "structure_from_the_learned_potentials": {"cell_angstrom": [10.5, 10.5, 29.0], "elements": "O O O O O O O O O O Si O O Si O Si O Si Si Si O O Si O Si Si O O O O O O O O O Si Si Si Si O O O O Si Si Si Si O O O O O O Si O Si Si Si O Si Si O O O Si O O O O O O O Hf O O Hf O O O Hf Hf O Hf O Hf Hf Hf Hf O Hf O O Hf O O O Hf Hf Hf O O O O O O O O O O O O Hf Hf O Hf Hf O O O Hf O O Hf O O O O O Hf O O O O O O Hf O O Hf O O O O Hf O Ti O O O Ti Ti O Lu Lu Ti O Lu O O O O O O Lu O O", "tags": "0000001010011001100101110011100000010111111100110101001010111010101111111112112222111122112121221122222111122212112212111111212121221221221122221111111111111111111111", "positions_angstrom": [[5.554, 1.892, 6.203], [6.562, 4.452, 5.695], [10.26, 9.547, 7.64], [0.335, 1.472, 8.759], [4.855, 10.169, 7.567], [3.696, 0.195, 5.227], [10.408, 3.566, 13.32], [0.95, 10.071, 5.314], [4.943, 8.745, 13.919], [6.982, 8.707, 7.668], [5.445, 3.518, 6.497], [2.257, 8.422, 14.057], [4.365, 0.961, 11.494], [2.313, 3.588, 6.131], [0.058, 5.784, 7.906], [3.389, 6.948, 9.248], [1.642, 6.01, 14.918], [0.138, 5.9, 6.291], [1.889, 1.726, 8.363], [6.408, 9.455, 13.738], [4.656, 7.613, 8.473], [1.875, 7.647, 9.192], [1.105, 7.542, 14.864], [8.241, 4.26, 12.005], [2.177, 0.62, 5.687], [10.296, 10.442, 8.969], [7.964, 3.364, 9.33], [4.374, 3.596, 10.927], [9.109, 1.5, 11.268], [8.821, 9.131, 5.61], [3.919, 3.954, 6.039], [5.776, 3.847, 8.087], [0.394, 7.495, 5.942], [2.238, 0.575, 7.295], [6.264, 9.827, 5.427], [5.757, 0.276, 11.002], [7.304, 8.705, 6.055], [3.514, 2.228, 10.899], [1.173, 6.083, 9.105], [7.505, 8.196, 13.929], [8.68, 0.529, 9.019], [6.723, 5.578, 10.227], [3.937, 6.682, 10.75], [3.58, 8.902, 14.868], [7.601, 5.665, 6.137], [6.919, 4.729, 8.891], [8.143, 1.818, 9.907], [6.482, 10.209, 12.347], [7.612, 5.646, 7.76], [2.724, 5.532, 8.698], [9.173, 5.46, 5.691], [0.479, 0.619, 12.888], [2.057, 3.175, 7.678], [10.387, 9.056, 6.098], [0.189, 9.946, 10.445], [5.102, 0.3, 6.083], [7.35, 5.585, 11.757], [5.566, 8.991, 8.433], [0.687, 5.664, 10.582], [9.938, 0.161, 11.737], [8.695, 3.676, 13.474], [7.103, 7.134, 5.6], [2.952, 5.1, 12.821], [1.957, 2.213, 5.264], [8.873, 7.958, 13.023], [1.336, 4.87, 5.781], [5.653, 9.526, 9.967], [8.409, 6.837, 11.951], [3.026, 1.649, 9.482], [9.124, 9.412, 12.391], [2.084, 2.551, 11.638], [6.628, 1.45, 10.362], [7.444, 5.063, 16.131], [3.46, 10.352, 15.534], [10.068, 6.828, 18.3], [1.265, 7.19, 22.241], [8.11, 3.137, 16.44], [3.128, 9.158, 18.262], [8.264, 5.824, 23.717], [10.015, 4.525, 23.346], [4.767, 1.941, 22.244], [4.767, 5.821, 23.713], [10.108, 5.419, 19.667], [8.214, 1.649, 20.114], [1.207, 2.811, 18.282], [8.417, 8.108, 18.384], [6.513, 9.774, 23.343], [6.517, 4.528, 23.344], [8.056, 6.958, 20.002], [6.55, 0.236, 19.621], [6.513, 8.301, 21.951], [8.252, 4.444, 19.831], [1.264, 1.939, 22.245], [1.261, 9.615, 19.816], [1.263, 8.63, 23.766], [8.262, 0.572, 23.72], [4.822, 2.88, 18.365], [10.017, 0.218, 19.647], [10.012, 9.775, 23.344], [3.016, 3.05, 21.959], [10.015, 3.051, 21.958], [8.262, 8.63, 23.763], [4.768, 3.381, 23.77], [7.985, 6.934, 16.671], [4.774, 2.513, 16.19], [5.711, 6.697, 18.003], [4.819, 1.654, 20.047], [4.761, 0.572, 23.716], [10.015, 8.301, 21.954], [3.014, 8.302, 21.954], [3.17, 4.129, 17.857], [8.264, 7.189, 22.238], [2.994, 5.458, 19.64], [1.327, 6.876, 20.115], [4.764, 7.189, 22.239], [3.016, 4.525, 23.346], [9.991, 1.591, 18.201], [1.265, 5.82, 23.714], [8.218, 9.634, 19.831], [6.423, 5.547, 19.612], [9.966, 9.334, 18.106], [5.983, 5.642, 12.618], [1.233, 8.127, 18.332], [1.358, 4.302, 19.806], [8.265, 3.382, 23.77], [1.338, 1.624, 20.028], [10.012, 5.772, 21.758], [6.529, 4.193, 18.012], [8.265, 1.938, 22.246], [4.854, 9.601, 19.955], [1.264, 3.379, 23.773], [3.007, 0.523, 21.759], [2.839, 6.673, 18.04], [3.015, 5.774, 21.759], [10.01, 0.523, 21.76], [3.029, 0.202, 19.66], [4.764, 8.629, 23.767], [6.512, 0.523, 21.759], [8.361, 2.916, 18.454], [4.764, 4.354, 19.863], [1.262, 0.57, 23.718], [6.516, 5.773, 21.756], [6.517, 3.052, 21.956], [3.013, 9.776, 23.344], [6.4, 9.063, 17.975], [4.352, 5.242, 11.773], [6.66, 10.197, 15.135], [4.65, 6.96, 20.148], [1.531, 2.387, 16.334], [3.116, 1.626, 15.929], [4.68, 8.186, 18.695], [10.29, 7.418, 13.744], [3.471, 5.675, 16.212], [6.154, 7.822, 16.023], [1.308, 2.198, 13.196], [5.653, 5.638, 15.573], [0.908, 5.452, 12.653], [6.594, 1.536, 18.022], [0.923, 8.187, 16.288], [7.824, 2.42, 13.916], [3.167, 1.489, 18.066], [8.489, 4.975, 14.45], [3.992, 7.807, 16.011], [6.758, 1.746, 15.633], [2.785, 2.066, 14.143], [10.076, 4.075, 18.097]]}, "structure_after_r2SCAN": {"cell_angstrom": [10.5, 10.5, 29.0], "elements": "O O O O O O O O O O Si O O Si O Si O Si Si Si O O Si O Si Si O O O O O O O O O Si Si Si Si O O O O Si Si Si Si O O O O O O Si O Si Si Si O Si Si O O O Si O O O O O O O Hf O O Hf O O O Hf Hf O Hf O Hf Hf Hf Hf O Hf O O Hf O O O Hf Hf Hf O O O O O O O O O O O O Hf Hf O Hf Hf O O O Hf O O Hf O O O O O Hf O O O O O O Hf O O Hf O O O O Hf O Ti O O O Ti Ti O Lu Lu Ti O Lu O O O O O O Lu O O", "tags": "0000001010011001100101110011100000010111111100110101001010111010101111111112112222111122112121221122222111122212112212111111212121221221221122221111111111111111111111", "positions_angstrom": [[5.554, 1.892, 6.203], [6.562, 4.452, 5.695], [10.26, 9.547, 7.64], [0.335, 1.472, 8.759], [4.855, 10.169, 7.567], [3.696, 0.195, 5.227], [10.177, 3.603, 13.319], [0.95, 10.071, 5.314], [4.604, 8.892, 13.795], [6.982, 8.707, 7.668], [5.445, 3.518, 6.497], [1.911, 8.55, 14.003], [4.285, 1.002, 11.51], [2.313, 3.588, 6.131], [0.058, 5.784, 7.906], [3.362, 6.986, 9.248], [1.372, 6.143, 14.876], [0.138, 5.9, 6.291], [1.889, 1.726, 8.363], [6.115, 9.52, 13.7], [4.656, 7.613, 8.473], [1.851, 7.686, 9.143], [0.791, 7.661, 14.844], [8.024, 4.248, 12.026], [2.177, 0.62, 5.687], [10.296, 10.442, 8.969], [7.957, 3.379, 9.336], [4.191, 3.626, 10.964], [9.019, 1.502, 11.265], [8.821, 9.131, 5.61], [3.919, 3.954, 6.039], [5.776, 3.847, 8.087], [0.394, 7.495, 5.942], [2.238, 0.575, 7.295], [6.264, 9.827, 5.427], [5.669, 0.326, 10.97], [7.304, 8.705, 6.055], [3.386, 2.23, 10.912], [1.149, 6.128, 9.106], [7.216, 8.27, 13.891], [8.67, 0.543, 9.002], [6.619, 5.576, 10.205], [3.85, 6.754, 10.776], [3.258, 9.031, 14.773], [7.601, 5.665, 6.137], [6.919, 4.729, 8.891], [8.095, 1.818, 9.884], [6.355, 10.297, 12.349], [7.612, 5.646, 7.76], [2.698, 5.548, 8.752], [9.173, 5.46, 5.691], [0.289, 0.579, 12.938], [2.057, 3.175, 7.678], [10.387, 9.056, 6.098], [0.129, 9.948, 10.463], [5.102, 0.3, 6.083], [7.144, 5.573, 11.76], [5.566, 8.991, 8.433], [0.616, 5.753, 10.58], [9.805, 0.136, 11.726], [8.464, 3.686, 13.506], [7.103, 7.134, 5.6], [2.721, 5.133, 12.827], [1.957, 2.213, 5.264], [8.588, 8.006, 13.0], [1.336, 4.87, 5.781], [5.607, 9.542, 9.968], [8.173, 6.838, 11.968], [3.03, 1.636, 9.466], [8.91, 9.403, 12.287], [1.901, 2.47, 11.57], [6.558, 1.469, 10.299], [7.093, 5.155, 16.107], [3.122, 10.485, 15.436], [9.682, 6.94, 18.302], [0.849, 7.255, 22.219], [7.68, 3.213, 16.439], [2.742, 9.287, 18.228], [7.848, 5.89, 23.694], [9.599, 4.59, 23.323], [4.351, 2.006, 22.222], [4.351, 5.887, 23.691], [9.697, 5.507, 19.645], [7.794, 1.727, 20.089], [0.784, 2.904, 18.244], [8.045, 8.209, 18.399], [6.097, 9.839, 23.321], [6.102, 4.594, 23.322], [7.652, 7.039, 19.987], [6.148, 0.309, 19.598], [6.097, 8.366, 21.929], [7.833, 4.531, 19.814], [0.848, 2.004, 22.223], [0.868, 9.709, 19.793], [0.848, 8.695, 23.744], [7.847, 0.637, 23.698], [4.426, 2.977, 18.345], [9.622, 0.311, 19.623], [9.597, 9.841, 23.322], [2.6, 3.116, 21.937], [9.599, 3.116, 21.935], [7.846, 8.696, 23.741], [4.352, 3.446, 23.748], [7.599, 7.013, 16.707], [4.4, 2.616, 16.169], [5.276, 6.818, 17.978], [4.414, 1.733, 20.022], [4.345, 0.637, 23.694], [9.599, 8.366, 21.932], [2.599, 8.368, 21.932], [2.794, 4.245, 17.822], [7.848, 7.254, 22.216], [2.59, 5.554, 19.607], [0.936, 6.956, 20.088], [4.348, 7.255, 22.217], [2.6, 4.59, 23.324], [9.58, 1.693, 18.183], [0.85, 5.886, 23.692], [7.832, 9.719, 19.828], [6.006, 5.648, 19.585], [9.577, 9.442, 18.079], [5.777, 5.618, 12.615], [0.853, 8.229, 18.314], [0.953, 4.394, 19.754], [7.85, 3.447, 23.748], [0.932, 1.714, 19.995], [9.596, 5.838, 21.736], [6.122, 4.316, 17.987], [7.849, 2.004, 22.223], [4.448, 9.683, 19.954], [0.848, 3.444, 23.751], [2.591, 0.588, 21.737], [2.467, 6.801, 18.013], [2.599, 5.839, 21.737], [9.594, 0.588, 21.738], [2.632, 0.31, 19.633], [4.348, 8.695, 23.745], [6.096, 0.589, 21.737], [7.946, 3.009, 18.443], [4.36, 4.441, 19.843], [0.846, 0.636, 23.696], [6.1, 5.839, 21.734], [6.102, 3.117, 21.934], [2.597, 9.842, 23.322], [6.02, 9.176, 17.981], [4.134, 5.272, 11.79], [6.299, 10.213, 15.145], [4.238, 7.042, 20.131], [1.126, 2.45, 16.315], [2.737, 1.74, 15.91], [4.268, 8.29, 18.688], [9.975, 7.486, 13.766], [3.174, 5.8, 16.198], [5.824, 7.979, 16.048], [1.04, 2.221, 13.117], [5.333, 5.771, 15.536], [0.688, 5.525, 12.669], [6.18, 1.621, 17.997], [0.586, 8.29, 16.27], [7.613, 2.409, 13.936], [2.778, 1.601, 18.042], [8.208, 4.986, 14.47], [3.662, 7.943, 15.926], [6.383, 1.8, 15.607], [2.466, 2.257, 14.139], [9.651, 4.181, 18.066]]}, "run_times": ["melt and quench of 2 cells with the learned potential PET-MAD, 64 runs (166 atoms): 2,174 to 5,168 s each on 4 vCPUs (AMD EPYC, Intel Xeon).", "r²SCAN relaxation, 128 runs (166 atoms): 127 to 1,199 s each on 16 vCPUs (AMD EPYC, Intel Xeon).", "HSE06 single point, 3 runs (166 atoms): 508 to 997 s each on 16 vCPUs (AMD EPYC, Intel Xeon)."]}